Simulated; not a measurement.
{"formula": "TlSb4F13", "space_group": "I-4", "property": "orbital make-up of the electronic states", "method": {"name": "r²SCAN, with Löwdin's projections of the states", "program": "our DFT code", "known_error": "In our tests on 61 crystals, our DFT code and VASP agreed within 0.05 eV on a centre and 1 point on a share nine times in ten, but another choice of orbitals often changes a share by 10 to 60% of itself, and typically moves a centre by 0.1 eV, or by 0.3 for an early metal's d and 0.7 for a metal's p."}, "notes": ["Our DFT code projects the states on free atoms' orbitals, made orthogonal by Löwdin's method, and our own script averages over energy, so counts and shares are approximate.", "A shell's centre is the mean energy of the middle 80% of its filled states, over all its element's atoms, and its marks are the means around their 10% and 90% points. Its count includes its share of the bonds, so a formally empty shell has one too.", "What a shell has below the lowest energy that is counted, as in the 2s bands of N, O and F, is left out, so its count can be short.", "Energies are from the valence-band top, and states are counted down to −12 eV, or −17 for Tl 6s and Sb 5s. A shell may have gaps between its marks, so its centre is a mean and needn't be a level. Weight in a distant band can pull a mark far out, and the centre too.", "The shares of the highest filled and the lowest empty state are means over any states that are degenerate with them. Those within 0.3 eV can differ, since a flatter band nearby can outweigh that state.", "The rest of the states lies in shells that aren't named, such as most elements' outer s, or in no orbital, as between the atoms.", "These states are calculated without spin–orbit coupling, which would split Sb 5p and Tl 6p.", "The remaining notes are on the crystal's structure and ground state.", "Without spin–orbit coupling, the gap in r²SCAN of a halide of Tl or Pb is typically about 10% too narrow."], "structure": {"cell": {"a": 9.559, "c": 6.564}, "sites": [["Tl", "2a", 0, 0, 0], ["Sb", "8g", 0.0218, 0.3003, 0.4958], ["F", "2c", 0, 0.5, 0.25], ["F", "8g", 0.0736, 0.8489, 0.6542], ["F", "8g", 0.0813, 0.3676, 0.904], ["F", "8g", 0.0993, 0.7653, 0.2774]], "relaxed_in": "r²SCAN", "starting_structure": "a measured one from the Crystallography Open Database"}, "values": {"filled_shells": {"Tl 6s": {"electrons_per_atom": 2.0, "centre_eV": -1.32, "lower_mark_eV": -4.3, "upper_mark_eV": -0.3}, "Tl 6p": {"electrons_per_atom": 0.3, "centre_eV": -3.32, "lower_mark_eV": -4.6, "upper_mark_eV": -1.6}, "Sb 5s": {"electrons_per_atom": 1.7, "centre_eV": -4.82, "lower_mark_eV": -8.0, "upper_mark_eV": -0.3}, "Sb 5p": {"electrons_per_atom": 1.2, "centre_eV": -3.46, "lower_mark_eV": -4.9, "upper_mark_eV": -0.3}, "F 2p": {"electrons_per_atom": 5.6, "centre_eV": -3.15, "lower_mark_eV": -5.3, "upper_mark_eV": -1.8}}, "shares_within_0.3_eV_of_the_valence_band_top_percent": {"F 2p": 48, "Sb 5s": 33, "Sb 5p": 15, "Tl 6s": 3, "the rest": 1}, "shares_within_0.3_eV_of_the_conduction_band_bottom_percent": {"Sb 5p": 72, "F 2p": 12, "Tl 6p": 5, "the rest": 11}, "shares_of_the_highest_filled_state_percent": {"F 2p": 48, "Sb 5s": 35, "Sb 5p": 15, "the rest": 2}, "shares_of_the_lowest_empty_state_percent": {"Sb 5p": 71, "F 2p": 11, "Tl 6p": 6, "the rest": 11}}, "ground_state": {"method": "r²SCAN", "program": "our DFT code", "energy_above_hull_meV_per_atom": 0, "magnetic_order": "none"}, "run_times": {"this_property": ["Our DFT code, r²SCAN single point with density of states (18 atoms, 5×5×5 k-mesh, 10×10×10 k-mesh for the density of states): 54 s on 16 vCPUs (AMD EPYC)."]}}